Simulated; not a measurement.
{"formula": "Tl2CaGeCl6", "space_group": "R-3", "property": "band gap", "method": {"name": "HSE06, without phonons or spin–orbit coupling, but for the values that name the coupling", "program": "dft", "known_error": "In our tests on ten halides of Tl or Pb, HSE06 without spin–orbit coupling missed the measured gap by 0.3 eV on average, either way."}, "notes": ["The change that spin–orbit coupling makes to the gap is from HSE06 made self-consistent with it.", "In our tests on five halides of Tl or Pb, HSE06's gap with the coupling was 0.4 to 1.0 eV narrower than the measured one.", "Coordinates of k are in the reciprocal axes of the conventional cell."], "caution": "The crystal's structure or ground state is in some doubt; see the notes after the results.", "structure": {"cell": {"a": 7.47, "c": 17.494}, "sites": [["Tl", "6c", 0, 0, 0.2605], ["Ca", "3a", 0, 0, 0], ["Ge", "3b", 0, 0, 0.5], ["Cl", "18f", 0.007, 0.4267, 0.2507]], "relaxed_in": "r²SCAN+rVV10", "starting_structure": "a calculated one from the Alexandria database"}, "values": {"band_gap_eV": 4.37, "gap_type": "direct", "valence_top_at": "zone-boundary point k = (0, 0, 1.5)", "conduction_bottom_at": "zone-boundary point k = (0, 0, 1.5)", "least_direct_gap_eV": 4.37, "band_gap_with_spin_orbit_eV": 4.19, "least_direct_gap_with_spin_orbit_eV": 4.19}, "ground_state": {"method": "r²SCAN+rVV10", "program": "dft", "energy_above_hull_meV_per_atom": 53, "band_gap_eV": 3.76, "band_gap_with_spin_orbit_eV": 3.55, "magnetic_order": "none"}, "notes_on_the_results": {"notes": ["The remaining notes are on the crystal's structure and ground state.", "The crystal's relaxation moved far from the starting structure.", "The crystal's relaxation began in space group R3 with 10 atoms in the primitive cell, and ended within 0.03 Å of the higher symmetry of space group R-3."]}, "run_times": {"this_property": ["HSE06 single point with band energies, 2 runs (10 atoms): 11 s (16 k-points, bands at 1 k-point) and 25 s (3×3×3 k-mesh, bands at 3 k-points) on 16 vCPUs (Intel Xeon).", "HSE06+SOC single point with band energies (10 atoms, 16 k-points, bands at 1 k-point): 1.7 min on 16 vCPUs (Intel Xeon).", "Together these used 36 vCPU-minutes."]}}